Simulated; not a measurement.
{"formula": "PtSnTe", "space_group": "Pca2_1", "property": "surface energy and work function", "of": {"face": "(0 1 0)", "termination": "Te, with Pt at 0.83 Å beneath it as cut"}, "method": {"name": "r²SCAN on a slab", "program": "dft", "known_error": "In our r²SCAN tests, work functions were 0.2 eV too low on average and up to 0.7 (37 faces of 16 crystals), and five elements' mean surface energies within 21% of measurement; compounds' are untested."}, "notes": ["The surface stress is rough: in our test on one face of a metal, it went from 0.8 to 1.9 N/m with the mesh and the thickness.", "The cut breaks 9.4 Pt–Te (2.76 Å) bonds per nm², for the two new faces together.", "The slab is bare and stoichiometric. A learned potential (PET-OMat) chose its cut and starting positions, from which r²SCAN relaxed it. A reconstruction may have been missed, and no other thickness was tried.", "The values leave out spin–orbit coupling."], "caution": "The crystal's structure or ground state is in some doubt; see the notes after the results.", "structure": {"cell": {"a": 6.542, "b": 6.567, "c": 6.528}, "sites": [["Pt", "4a", 0.0043, 0.2452, 0], ["Sn", "4a", 0.1286, 0.1189, 0.37], ["Te", "4a", 0.1247, 0.6287, 0.1229]], "relaxed_in": "r²SCAN", "starting_structure": "a calculated one from the Materials Cloud three-dimensional crystals database, as copied in the data set Massive Atomic Diversity", "slab": {"atoms": 24, "thickness_A": 13.1, "surface_cell": {"a": 6.53, "b": 6.54, "gamma": 90.0}}}, "values": {"surface_energy_J_per_m2": 0.51, "work_function_eV": 5.0, "tensile_surface_stress_averaged_over_directions_N_per_m": 0.2, "outer_atoms_move_out_from_slab_middle_A": {"Te": -0.02}}, "ground_state": {"method": "r²SCAN", "program": "dft", "energy_above_hull_meV_per_atom": 0, "magnetic_order": "none"}, "notes_on_the_results": {"notes": ["The remaining notes are on the crystal's structure and ground state.", "Without spin–orbit coupling, a narrow gap in r²SCAN of a compound of Sb, Te, Hg or Tl can be too wide as well as too narrow."]}, "run_times": {"this_property": ["The learned potential PET-OMat, first guess at the structure, which DFT may not use (12 atoms): 14 s on 4 vCPUs (Intel Xeon).", "The learned potential PET-OMat, screening and relaxations of candidate slabs, 3 runs (at most 128 atoms): from 72 s (1 face) to 5.2 min (12 faces) on 16 vCPUs (AMD EPYC), summing to 8.3 min.", "r²SCAN relaxation in a fixed cell, 3 runs (24 atoms, 36 k-points, cell with vacuum): from 43 s (5 steps) to 53 s (6 steps) on 16 vCPUs (AMD EPYC), summing to 2.5 min.", "r²SCAN single point, 5 runs: from 28 s (12 atoms, 810 k-points) to 74 s (24 atoms, 81 k-points, cell with vacuum) on 16 vCPUs (AMD EPYC), summing to 3.7 min.", "r²SCAN single point (12 atoms, 810 k-points): 2.3 min on 4 vCPUs (Intel Xeon 6975P-C).", "Together these used 4.0 vCPU-hours.", "These runs were for 3 cuts of its faces together."]}}